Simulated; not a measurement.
{"material": "amorphous SiO₂/largely crystalline HfO₂ with an oxide layer of 50% Lu and 50% Pm", "family": "dipole layers between amorphous silica and largely crystalline hafnia", "design": {"dopant": "Lu", "codopant": "Pm", "share": 50}, "added_cations_1e14_per_cm2": {"Lu": 3.63, "Pm": 3.63}, "method": "Learned potentials made this structure. NEP89 quenched the two films, and PET-MAD relaxed them, and then, with every mass set to 25 u, melted the middle of the stack at 5000 K, held it at 3200 K for 4.5 ps, cooled it to 1400 K in 9 ps and then to 100 K, and relaxed it. r²SCAN in our DFT code at 500 eV (PAW, Γ point, dipole correction) then relaxed it for up to 12 steps, towards 0.12 eV/Å. Atoms tagged 0 stayed where the potentials put them, and those tagged 2 moved as one body. The undoped stacks' and crystalline oxides' values were calculated beforehand in our DFT code, with the same PAW files. A threshold shift is the vacuum step of a blank, which is the same stack with a layer of HfO₂, less this stack's. The learned potential is poor for open 4f shells, so it melted La in place of Pm, and only the DFT relaxation tells the two apart. There Pm is trivalent, with its 4f electrons held in the core, so their levels are left out of the gap.", "check_against_measurements": "This method missed its check: for six elements, differences between mean shifts were 0.32 V off, where 0.25 was allowed and predicting no change gives 0.44. That supports a large change's direction, and not its size. The other quantities are unchecked. No measured shift was compared for Lu. No measured shift was compared for Pm.", "limits": "There is no silicon channel, gate metal or fixed charge, and the layer was put at the interface by hand. The potentials have no explicit long-range electrostatics. PET-MAD's energies favour large dipoles more than r²SCAN's do, so it probably exaggerates differences between layers. The slab's free faces can set its gap. The melt's height is fixed by an assumed volume for each oxide, which the added thickness mostly repeats.", "note": "This is one small glass. Its step scatters from glass to glass by 0.6 to 1.2 V, depending on the layer, so only the mean of many is a prediction. A state's shares are as our DFT code divides it among the atoms, and another division would give other shares.", "caution": "Some of these results are doubtful; see the notes after them.", "zero_of_the_shifts": "The blank only adds HfO₂ to HfO₂, which should shift nothing, yet its vacuum step lies 0.26 ± 0.05 V from that of the stack with no layer, for an unknown cause. So the zero of these shifts is unsure by about that much, and those from the blank were mostly more negative than the measured ones.", "threshold_shift_of_all_cells_V": {"mean": -0.48, "standard_error": 0.073, "cells": 127, "mean_from_the_stack_with_no_layer": -0.215}, "r2SCAN": {"vacuum_step_hafnia_less_silica_eV": -1.363, "slab_gap_eV": 3.412, "highest_filled_state_shares": {"Si": 0.04, "O": 0.92, "Hf": 0.0, "Pm": 0.01, "Lu": 0.03}, "lowest_empty_state_shares": {"Si": 0.0, "O": 0.42, "Hf": 0.48, "Pm": 0.1, "Lu": 0.0}, "threshold_shift_V": 0.115, "largest_force_left_eV_per_angstrom": 0.239, "dopants": {"Lu": {"effective_coordination_number": 5.27, "oxygen_bond_angstrom": 2.202, "share_of_its_oxygens_on_Si": 0.5, "share_of_its_oxygens_on_Hf": 0.55}, "Pm": {"effective_coordination_number": 5.45, "oxygen_bond_angstrom": 2.363, "share_of_its_oxygens_on_Si": 0.57, "share_of_its_oxygens_on_Hf": 0.43}}, "Si_O_Si_bridges": 39, "oxygens_on_one_Si": 18, "O_O_bonds": 0}, "structure_from_the_learned_potentials": {"cell_angstrom": [10.5, 10.5, 29.0], "elements": "Si O O O O O O Si O Si O O Si O Si Si O O O O O O O Si O Si Si Si O Si O O Si O Si O O O Si Si O O O O O O Si Si O O O O O O Si Si O O O O O Si Si O O O O Si O Si O Si Hf O O Hf O O Hf Hf Hf O O Hf O O Hf O O O O O O Hf Hf O O Hf O O O O O O O O Hf O O Hf O O Hf Hf O O Hf O O O O O O Hf O Hf O O O Hf O O O Hf Hf Hf Hf O O O O O Hf Hf O O O Pm Lu Pm O O Pm O Lu O O Lu Pm O Lu O O O", "tags": "11101010101011101001100101010110001111101001011000011100110100110100000121111222111222112121221211121112111222122122121122212111121221212121222211111111111111111111", "positions_angstrom": [[7.339, 3.918, 12.018], [4.575, 0.351, 11.515], [9.989, 3.142, 14.435], [4.388, 4.452, 6.096], [1.194, 10.028, 11.264], [7.135, 4.186, 6.029], [1.945, 2.659, 12.043], [8.097, 5.47, 6.404], [9.956, 1.88, 11.506], [2.338, 1.19, 5.84], [4.56, 2.836, 11.523], [5.652, 2.505, 7.473], [5.746, 7.419, 9.662], [7.217, 6.64, 9.77], [8.851, 4.351, 14.459], [0.326, 8.301, 8.465], [1.269, 6.328, 14.222], [5.387, 7.601, 8.074], [7.51, 8.94, 7.007], [5.888, 9.007, 12.94], [3.305, 4.945, 12.175], [2.685, 3.723, 7.808], [7.8, 0.941, 7.598], [0.627, 2.892, 11.075], [9.202, 10.196, 5.452], [4.974, 9.3, 11.677], [0.176, 9.542, 5.783], [3.34, 3.33, 12.465], [9.549, 5.746, 5.704], [4.678, 1.589, 10.533], [9.167, 5.671, 15.25], [5.148, 8.707, 5.812], [6.307, 1.23, 8.245], [0.181, 9.492, 7.397], [1.987, 8.689, 10.92], [4.796, 6.471, 10.582], [9.709, 8.424, 9.64], [3.508, 8.614, 11.45], [7.333, 5.136, 9.131], [5.132, 10.328, 6.068], [8.491, 4.777, 12.858], [1.743, 5.409, 5.868], [5.978, 4.854, 8.31], [4.6, 6.62, 13.458], [0.517, 6.892, 7.675], [3.55, 1.768, 9.397], [4.721, 5.818, 12.093], [0.481, 6.482, 6.101], [0.49, 7.967, 5.315], [2.345, 2.781, 5.383], [3.814, 0.568, 5.523], [5.86, 8.865, 10.339], [1.276, 7.44, 11.783], [0.261, 4.451, 11.047], [2.765, 4.144, 6.238], [6.256, 7.944, 6.743], [7.748, 4.18, 10.38], [6.024, 4.837, 12.204], [8.501, 5.274, 7.98], [6.166, 1.481, 9.816], [6.557, 0.323, 5.405], [7.849, 10.387, 6.336], [5.794, 6.162, 16.717], [1.766, 8.35, 9.324], [1.267, 0.123, 5.211], [1.027, 2.492, 9.527], [5.297, 0.058, 7.694], [2.272, 2.344, 8.554], [1.971, 1.234, 7.424], [5.749, 4.013, 6.919], [7.004, 6.656, 6.124], [0.739, 7.6, 13.366], [9.851, 2.376, 23.354], [4.487, 4.276, 19.5], [6.996, 4.138, 20.098], [0.274, 5.916, 19.678], [1.65, 2.397, 18.207], [3.453, 4.125, 23.781], [2.01, 7.624, 22.259], [4.601, 5.873, 23.347], [2.816, 4.111, 18.298], [2.226, 0.712, 16.327], [4.548, 6.496, 17.778], [9.849, 5.876, 23.363], [5.851, 5.874, 21.762], [5.893, 0.623, 23.728], [0.265, 2.322, 19.681], [9.757, 0.503, 19.432], [8.701, 7.627, 23.789], [6.904, 0.453, 19.784], [8.704, 0.632, 23.789], [4.406, 0.777, 19.891], [8.702, 4.124, 23.784], [4.6, 9.371, 23.353], [0.312, 9.284, 19.768], [0.6, 9.369, 21.777], [7.215, 0.748, 15.37], [8.317, 4.129, 18.44], [4.193, 2.354, 17.834], [0.644, 4.127, 23.727], [6.858, 7.74, 20.046], [6.424, 7.427, 15.997], [9.644, 4.045, 20.006], [3.128, 9.372, 21.965], [9.756, 7.664, 19.618], [4.347, 7.619, 19.967], [2.953, 7.782, 18.354], [8.38, 2.377, 21.965], [0.644, 0.626, 23.727], [7.266, 7.626, 22.256], [9.711, 5.506, 17.97], [3.453, 7.624, 23.78], [9.852, 9.375, 23.364], [5.674, 6.068, 19.65], [8.379, 9.378, 21.978], [3.125, 5.874, 21.964], [8.587, 1.452, 14.101], [0.607, 2.375, 21.772], [1.72, 4.08, 20.071], [1.565, 9.471, 18.183], [0.599, 5.879, 21.775], [3.132, 2.373, 21.97], [5.894, 4.131, 23.728], [5.588, 2.433, 19.515], [3.453, 0.622, 23.784], [5.488, 9.402, 19.774], [10.008, 0.696, 15.645], [6.896, 2.546, 17.929], [1.821, 5.973, 18.311], [7.267, 0.627, 22.261], [1.756, 7.706, 20.135], [8.378, 5.877, 21.974], [5.893, 7.62, 23.723], [1.079, 9.491, 15.932], [7.264, 4.127, 22.255], [2.956, 0.66, 18.375], [4.6, 2.374, 23.36], [9.618, 7.536, 13.05], [5.854, 2.38, 21.777], [6.804, 5.533, 17.889], [0.643, 7.626, 23.737], [5.854, 9.37, 21.77], [2.015, 4.124, 22.255], [2.016, 0.623, 22.256], [9.966, 8.405, 16.33], [4.23, 9.48, 18.118], [2.218, 7.781, 16.397], [9.662, 6.294, 11.047], [0.342, 6.406, 16.343], [7.609, 8.388, 14.286], [1.745, 0.678, 20.132], [8.744, 10.285, 13.05], [8.298, 0.587, 17.579], [7.617, 3.464, 15.074], [0.816, 2.403, 16.121], [2.099, 4.292, 16.325], [9.597, 2.601, 17.782], [9.706, 10.354, 11.191], [5.542, 2.656, 15.65], [5.111, 4.973, 15.831], [3.235, 5.432, 14.642], [1.193, 8.995, 14.017], [3.672, 3.273, 14.051], [7.379, 2.438, 12.605]]}, "structure_after_r2SCAN": {"cell_angstrom": [10.5, 10.5, 29.0], "elements": "Si O O O O O O Si O Si O O Si O Si Si O O O O O O O Si O Si Si Si O Si O O Si O Si O O O Si Si O O O O O O Si Si O O O O O O Si Si O O O O O Si Si O O O O Si O Si O Si Hf O O Hf O O Hf Hf Hf O O Hf O O Hf O O O O O O Hf Hf O O Hf O O O O O O O O Hf O O Hf O O Hf Hf O O Hf O O O O O O Hf O Hf O O O Hf O O O Hf Hf Hf Hf O O O O O Hf Hf O O O Pm Lu Pm O O Pm O Lu O O Lu Pm O Lu O O O", "tags": "11101010101011101001100101010110001111101001011000011100110100110100000121111222111222112121221211121112111222122122121122212111121221212121222211111111111111111111", "positions_angstrom": [[7.097, 4.347, 11.946], [4.79, 0.538, 11.655], [9.397, 3.808, 14.409], [4.388, 4.452, 6.096], [1.197, 10.272, 10.951], [7.135, 4.186, 6.029], [1.817, 2.789, 12.04], [8.097, 5.47, 6.404], [9.872, 1.961, 11.575], [2.338, 1.19, 5.84], [4.449, 2.99, 11.471], [5.652, 2.505, 7.473], [5.756, 7.569, 9.631], [7.197, 6.733, 9.762], [8.368, 5.097, 14.353], [0.326, 8.301, 8.465], [0.984, 6.968, 14.07], [5.387, 7.601, 8.074], [7.51, 8.94, 7.007], [6.0, 8.945, 12.779], [3.066, 5.115, 11.854], [2.685, 3.723, 7.808], [7.8, 0.941, 7.598], [0.511, 2.981, 11.034], [9.202, 10.196, 5.452], [5.07, 9.447, 11.609], [0.176, 9.542, 5.783], [3.195, 3.549, 12.322], [9.549, 5.746, 5.704], [4.683, 1.69, 10.557], [8.87, 6.514, 14.872], [5.148, 8.707, 5.812], [6.307, 1.23, 8.245], [0.181, 9.492, 7.397], [2.04, 8.942, 10.718], [4.64, 6.714, 10.41], [9.711, 8.323, 9.619], [3.551, 8.944, 11.254], [7.309, 5.232, 9.099], [5.132, 10.328, 6.068], [8.163, 5.374, 12.698], [1.743, 5.409, 5.868], [5.978, 4.854, 8.31], [4.125, 6.946, 13.179], [0.517, 6.892, 7.675], [3.525, 1.739, 9.428], [4.414, 6.088, 11.885], [0.481, 6.482, 6.101], [0.49, 7.967, 5.315], [2.345, 2.781, 5.383], [3.814, 0.568, 5.523], [5.917, 9.046, 10.222], [1.312, 7.764, 11.673], [0.093, 4.53, 11.022], [2.765, 4.144, 6.238], [6.256, 7.944, 6.743], [7.648, 4.321, 10.386], [5.724, 5.145, 12.088], [8.501, 5.274, 7.98], [6.155, 1.576, 9.802], [6.557, 0.323, 5.405], [7.849, 10.387, 6.336], [5.244, 6.927, 16.462], [1.813, 8.434, 9.191], [1.267, 0.123, 5.211], [1.008, 2.567, 9.517], [5.297, 0.058, 7.694], [2.272, 2.344, 8.554], [1.971, 1.234, 7.424], [5.749, 4.013, 6.919], [7.004, 6.656, 6.124], [0.609, 8.196, 13.106], [9.286, 3.303, 23.082], [3.948, 5.186, 19.237], [6.453, 5.056, 19.849], [-0.26, 6.827, 19.398], [1.144, 3.26, 17.982], [2.888, 5.052, 23.509], [1.445, 8.551, 21.987], [4.036, 6.8, 23.075], [2.311, 4.97, 18.036], [1.75, 1.521, 16.071], [4.088, 7.471, 17.533], [9.284, 6.803, 23.091], [5.286, 6.801, 21.49], [5.328, 1.55, 23.456], [-0.266, 3.242, 19.438], [9.237, 1.419, 19.229], [8.136, 8.554, 23.517], [6.383, 1.364, 19.518], [8.139, 1.559, 23.517], [3.876, 1.667, 19.642], [8.137, 5.051, 23.512], [4.034, 10.298, 23.081], [-0.228, 10.192, 19.496], [0.035, 10.296, 21.505], [6.798, 1.708, 15.353], [7.79, 5.046, 18.183], [3.685, 3.221, 17.586], [0.079, 5.054, 23.455], [6.32, 8.647, 19.781], [5.982, 8.02, 15.618], [9.104, 4.984, 19.758], [2.563, 10.299, 21.693], [9.216, 8.567, 19.339], [3.807, 8.537, 19.73], [2.443, 8.678, 18.108], [7.815, 3.304, 21.693], [0.079, 1.553, 23.455], [6.701, 8.553, 21.984], [9.22, 6.385, 17.673], [2.887, 8.551, 23.508], [9.286, 10.302, 23.092], [5.145, 6.98, 19.389], [7.814, 10.305, 21.706], [2.56, 6.801, 21.692], [8.259, 1.907, 14.041], [0.042, 3.302, 21.5], [1.184, 4.98, 19.796], [0.994, 10.346, 17.886], [0.034, 6.806, 21.503], [2.566, 3.3, 21.698], [5.328, 5.058, 23.456], [5.036, 3.344, 19.28], [2.888, 1.549, 23.512], [4.96, 10.302, 19.504], [9.57, 1.371, 15.638], [6.378, 3.448, 17.732], [1.338, 6.841, 18.049], [6.702, 1.554, 21.989], [1.208, 8.612, 19.863], [7.813, 6.804, 21.702], [5.327, 8.547, 23.451], [0.622, 10.265, 15.63], [6.699, 5.054, 21.983], [2.43, 1.53, 18.114], [4.034, 3.301, 23.088], [9.532, 8.185, 12.6], [5.288, 3.307, 21.505], [6.264, 6.384, 17.665], [0.078, 8.553, 23.465], [5.288, 10.297, 21.498], [1.45, 5.051, 21.983], [1.451, 1.55, 21.984], [9.548, 9.043, 15.812], [3.682, 10.37, 17.864], [1.756, 8.646, 16.166], [9.636, 6.466, 11.001], [0.062, 7.115, 16.099], [7.698, 8.599, 14.259], [1.213, 1.559, 19.868], [8.452, 10.656, 13.252], [7.765, 1.617, 17.481], [7.035, 4.654, 15.127], [0.321, 3.164, 15.962], [1.512, 5.078, 16.076], [9.082, 3.504, 17.573], [9.719, 10.374, 11.492], [5.202, 3.441, 15.55], [4.423, 5.67, 15.804], [2.812, 5.807, 14.336], [0.872, 9.688, 13.674], [3.478, 3.695, 13.922], [7.141, 2.947, 12.687]]}, "notes_on_the_results": {"known_limit": "Where our DFT code holds a lanthanide's 4f shell in the core, it uses pslibrary's PAW files with an added f projector. That projector was set by agreement with VASP, so a repeat in VASP isn't wholly independent. "}, "run_times": ["melt and quench of 2 cells with the learned potential PET-MAD, 64 runs (164 atoms): 2,799 to 5,466 s each on 4 vCPUs (AMD EPYC, Intel Xeon).", "r²SCAN relaxation in our DFT code, 128 runs (164 atoms): 192 to 1,588 s each on 16 vCPUs (AMD EPYC, Intel Xeon).", "HSE06 single point in our DFT code, 4 runs (164 atoms): 889 to 1,066 s each on 16 vCPUs (Intel Xeon)."]}